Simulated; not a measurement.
{"formula": "Ca4Nb2O9", "space_group": "P2_1/c", "property": "surface energy and band edges", "of": {"face": "(1 0 -3)", "termination": "O, with CaNb2O4 at 0.20 Å beneath it as cut"}, "method": {"name": "r²SCAN on a slab, with HSE06 for the band edges that are marked so", "program": "dft", "known_error": "In our tests on ten faces, ionisation energies were on average 0.4 eV off in HSE06 and 0.8 in r²SCAN, and up to 1.1 and 1.7 too low (MgO), and seven faces' affinities 0.3 and 0.4 eV off on average, and up to 0.9 and 1.2; the surface energy is untested."}, "notes": ["The band edges are the crystal's own, and leave out the face's states in the gap.", "The slab is bare and stoichiometric. A learned potential (PET-OMat) chose its cut and starting positions, from which r²SCAN relaxed it, with its middle held. A reconstruction may have been missed.", "The remaining notes are on the crystal's structure and ground state.", "In a wide-gap oxide of Ti, V, Nb, Ta, Mo or W, the gap in r²SCAN is typically 0 to 15% below the measured edge of absorption, by our tests."], "caution": "Some of these results are doubtful; see the notes after them.", "values": {"surface_energy_J_per_m2": 0.99, "ionisation_energy_eV": 6.13, "electron_affinity_eV": 2.24, "ionisation_energy_hse06_eV": 6.85, "electron_affinity_hse06_eV": 1.9, "gap_at_face_eV": 3.72, "filled_surface_states_above_valence_top_eV": 0.17, "tensile_surface_stress_averaged_over_directions_N_per_m": 0.1, "outer_atoms_move_out_from_slab_middle_A": {"O": 0.18}}, "structure": {"cell": {"a": 9.82, "b": 5.522, "c": 17.049, "beta": 123.98}, "sites": [["Ca", "2a", 0, 0, 0], ["Ca", "2d", 0.5, 0, 0.5], ["Ca", "4e", 0.0449, 0.0204, 0.3917], ["Ca", "4e", 0.2865, 0.5022, 0.7705], ["Ca", "4e", 0.3776, 0.0165, 0.0738], ["Nb", "4e", 0.1768, 0.5103, 0.3371], ["Nb", "4e", 0.3301, 0.5082, 0.1621], ["O", "4e", 0.0474, 0.7005, 0.7502], ["O", "4e", 0.1244, 0.616, 0.4246], ["O", "4e", 0.1714, 0.1699, 0.5515], ["O", "4e", 0.1995, 0.7019, 0.6291], ["O", "4e", 0.2232, 0.0926, 0.7342], ["O", "4e", 0.2636, 0.2096, 0.4026], ["O", "4e", 0.3798, 0.6778, 0.3989], ["O", "4e", 0.4435, 0.6183, 0.1066], ["O", "4e", 0.479, 0.2133, 0.2175]], "relaxed_in": "r²SCAN", "starting_structure": "a calculated one from the Materials Project", "slab": {"atoms": 180, "thickness_A": 17.0, "surface_cell": {"a": 5.52, "b": 24.44, "gamma": 90.0}}}, "ground_state": {"method": "r²SCAN", "program": "dft", "energy_above_hull_meV_per_atom": 0, "magnetic_order": "none"}, "notes_on_the_results": {"notes": ["Relaxing forms new Ca–O bonds of 2.26 Å in place of severed ones.", "It moves Ca atoms by up to 1.6 Å, so the values are of a face that has rearranged, and may no longer end as it was cut.", "The cut breaks 17.8 Ca–O (2.27 to 2.90 Å) and 5.9 Nb–O (2.06 to 2.17 Å) bonds per nm², besides 1.5 Ca–O (2.98 Å) contacts, for the two new faces together."]}, "run_times": {"this_property": ["The learned potential PET-OMat, first guess at the structure, which DFT may not use (60 atoms): 8 s on 4 vCPUs (Intel Xeon).", "The learned potential PET-OMat, screening and relaxations of candidate slabs, 4 runs: from 2.9 min (at most 128 atoms, 1 face) to 21 min (at most 200 atoms, 5 faces) on 16 vCPUs (AMD EPYC), summing to 48 min.", "r²SCAN relaxation in a fixed cell (120 atoms, 3 k-points, cell with vacuum, 9 steps): 6 s on one H100 GPU.", "r²SCAN relaxation in a fixed cell, 7 runs (cell with vacuum): from 37 s (60 atoms, 6 k-points, 8 steps) to 3.9 min (180 atoms, 6 k-points, 7 steps) on 16 vCPUs (AMD EPYC), summing to 14 min.", "r²SCAN single point, 15 runs: from 21 s (60 atoms, 24 k-points) to 3.8 min (180 atoms, 8 k-points, cell with vacuum) on 16 vCPUs (AMD EPYC), summing to 18 min.", "r²SCAN single point (60 atoms, 20 k-points): 88 s on 4 vCPUs (Intel Xeon Platinum 8375C).", "r²SCAN single point with band energies, 6 runs: from 11 s (60 atoms, 8 k-points, bands at 1 k-point) to 8.4 min (180 atoms, 8 k-points, bands at 18 k-points, cell with vacuum) on 16 vCPUs (AMD EPYC), summing to 24 min.", "HSE06 single point with band energies (60 atoms, 8 k-points, bands at 4 k-points): 65 s on 32 vCPUs (Intel Xeon).", "HSE06 single point, 2 runs (120 atoms, 3 k-points, cell with vacuum): 71 min to 1.8 h each on 32 vCPUs.", "HSE06 single point, 2 runs (60 atoms, 6 k-points, cell with vacuum): 19 to 31 min each on 16 vCPUs (AMD EPYC).", "Together these used 136 vCPU-hours and 6 s of an H100.", "These runs were for 4 cuts of its faces together."]}}